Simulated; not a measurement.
{"formula": "PtHg2", "space_group": "P4/mmm", "property": "Bader charges", "method": {"name": "r²SCAN, with Bader's analysis of the density", "program": "our DFT code", "known_error": "In our tests on over 100 crystals, our DFT code's and VASP's mean charges of an element differed by 0.01 e in the median, and by about 0.3 e at most, in perchlorates, where our DFT code's match a calculation with all the electrons."}, "notes": ["A Bader charge is not an oxidation state: in a salt it's usually smaller, and in an alloy it also counts how the atoms share the space.", "Our own script averages the atoms' charges, and gives any maximum of the density on a bond between two like atoms of a non-metal or metalloid to those atoms.", "Electrons between the atoms, as in an electride, count as an atom's unless the density has a maximum there.", "The values leave out spin–orbit coupling."], "values": {"mean_charges_e": {"Pt": -0.34, "Hg": 0.17}, "mean_basin_volumes_Å3": {"Pt": 19.3, "Hg": 23.9}}, "structure": {"cell": {"a": 4.766, "c": 2.951}, "sites": [["Pt", "1a", 0, 0, 0], ["Hg", "2e", 0, 0.5, 0.5]], "relaxed_in": "r²SCAN", "starting_structure": "a measured one from the Crystallography Open Database"}, "ground_state": {"method": "r²SCAN", "program": "our DFT code", "energy_above_hull_meV_per_atom": 19, "magnetic_order": "none"}, "run_times": {"this_property": ["Our DFT code, r²SCAN single point with Bader charges (3 atoms, 3,000 k-points): 23 s on 4 vCPUs (AMD EPYC)."]}}